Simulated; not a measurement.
{"formula": "SrLaAg2", "space_group": "Fm-3m", "property": "orbital make-up of the electronic states", "method": {"name": "r²SCAN, with Löwdin's projections of the states", "program": "our DFT code", "known_error": "In our tests on 61 crystals, our DFT code and VASP agreed within 0.05 eV on a centre and 1 point on a share nine times in ten, but another choice of orbitals often changes a share by 10 to 60% of itself, and typically moves a centre by 0.1 eV, or by 0.3 for an early metal's d and 0.7 for a metal's p."}, "notes": ["Our DFT code projects the states on free atoms' orbitals, made orthogonal by Löwdin's method, and our own script averages over energy, so counts and shares are approximate.", "A shell's centre is the mean energy of the middle 80% of its filled states, over all its element's atoms, and its marks are the means around their 10% and 90% points. Its count includes its share of the bonds, so a formally empty shell has one too.", "Energies are from the Fermi level, and states are counted down to −12 eV, or −17 for La 5d. A shell may have gaps between its marks, so its centre is a mean and needn't be a level. Weight in a distant band can pull a mark far out, and the centre too.", "Densities of states are of both spins, and are converged to about 5%, except beside narrow peaks and in dips. Those at the Fermi level are averaged over about 0.1 eV, so beside a steep edge they take in its tail.", "The rest of the states lies in shells that aren't named, such as most elements' outer s, or in no orbital, as between the atoms. Most metals' empty p shells aren't projected on, so their neighbours' counts and shares take in part of that weight.", "The empty d shell of Sr is projected on for the shares, and not for the counts.", "The d shells of Sr and La are wide enough to take in part of the neighbours' states, so their weight in the filled states and at the Fermi level can be too high.", "The f shell of La is empty in the free atom, so its count is mixed in from other states, and its weight in the filled states and at the Fermi level depends much on the projection."], "caution": "The crystal's structure or ground state is in some doubt; see the notes after the results.", "structure": {"cell": {"a": 7.673}, "sites": [["Sr", "4a", 0, 0, 0], ["La", "4b", 0.5, 0.5, 0.5], ["Ag", "8c", 0.25, 0.25, 0.25]], "relaxed_in": "r²SCAN", "starting_structure": "a calculated one from the Alexandria database"}, "values": {"filled_shells": {"La 5d": {"electrons_per_atom": 2.6, "centre_eV": -1.53, "lower_mark_eV": -4.6, "upper_mark_eV": -0.2}, "La 4f": {"electrons_per_atom": 0.1, "centre_eV": -1.66, "lower_mark_eV": -5.1, "upper_mark_eV": -0.1}, "Ag 4d": {"electrons_per_atom": 9.8, "centre_eV": -5.01, "lower_mark_eV": -5.2, "upper_mark_eV": -4.7}}, "states_at_the_fermi_level_per_eV_per_atom": 0.8, "mean_states_per_eV_per_atom_in_ranges_from_the_fermi_level": {"−1.5 to 0 eV": 0.49, "−0.3 to 0 eV": 0.65, "0 to 0.3 eV": 0.84, "0 to 1.5 eV": 1.09}, "shares_at_the_fermi_level_percent": {"La 5d": 37, "Sr 4d": 24, "La 4f": 5, "Ag 4d": 3, "the rest": 30}, "states_at_the_fermi_level_per_eV_per_atom_of_its_element": {"Sr 4d": 0.76, "La 5d": 1.2, "La 4f": 0.17, "Ag 4d": 0.053}}, "ground_state": {"method": "r²SCAN", "program": "our DFT code", "energy_above_hull_meV_per_atom": 34, "magnetic_order": "none"}, "notes_on_the_results": {"notes": ["Within 1.5 eV of the Fermi level the density of states, per eV and atom and averaged over about 0.1 eV, is highest (5.26) at the upper end of that range. Within 1.5 eV of the Fermi level it is lowest (0.12) at the lower end of that range.", "The remaining notes are on the crystal's structure and ground state.", "Another structure of this formula, one from Alexandria in space group P4/mmm, lies 13 meV per atom below the crystal."]}, "run_times": {"this_property": ["Our DFT code, r²SCAN single point with density of states, 2 runs (4 atoms, 8×8×8 k-mesh, 15×15×15 k-mesh for the density of states): 20 to 21 s each on 4 vCPUs (Intel Xeon).", "Of these, the runs added for the analysis of the shells (methods run: r²SCAN) used 84 vCPU-seconds.", "Of these, the runs added for the analysis of the Fermi level (methods run: r²SCAN) used 80 vCPU-seconds.", "A calculation may also rest on runs that weren't added for it."]}}